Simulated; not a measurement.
{"formula": "Ba3InS4Cl", "space_group": "I4/mcm", "property": "the gap in a hybrid made for molecules, with unscreened exchange at long range", "method": {"name": "a long-range corrected hybrid, starting from the crystal as relaxed in r²SCAN+rVV10", "program": "dft", "settings": {"hybrid": "LC-wPBE"}, "run_in": "LC-ωPBE", "as_run": ["The DFT code calculated the crystal as relaxed in r²SCAN+rVV10, with no atom moved, in LC-ωPBE, which has no exact exchange at short range and 100% at long range, on PBE."], "in_general": "CAM-B3LYP (Yanai et al., 2004) and LC-ωPBE (Vydrov and Scuseria, 2006) lack a crystal's screening. Spin–orbit coupling and zero-point motion are left out. Allowing for those, in our tests CAM-B3LYP's gaps were 1 to 3 eV too wide in semiconductors and main-group oxides, and LC-ωPBE's 4 to 5, reaching 5 and 7 with partly filled d shells. CAM-B3LYP was within about 1 eV in alkali halides and alkaline-earth fluorides. The DFT code gives the levels and the moments. Our own scripts find the band edges, taking levels between the k-mesh's points from a like hybrid of shorter range."}, "notes": ["The DFT code calculated the crystal as relaxed in r²SCAN+rVV10, with no atom moved, in LC-ωPBE, which has no exact exchange at short range and 100% at long range, on PBE."], "structure": {"cell": {"a": 8.335, "c": 14.435}, "sites": [["Ba", "4a", 0, 0, 0.25], ["Ba", "8h", 0.1533, 0.6533, 0], ["In", "4b", 0, 0.5, 0.25], ["S", "16l", 0.1597, 0.6597, 0.3574], ["Cl", "4c", 0, 0, 0]], "relaxed_in": "r²SCAN+rVV10", "starting_structure": "a measured one from the Crystallography Open Database"}, "values": {"band_gap_by_LC-ωPBE_in_eV": 8.89}, "notes_on_the_results": {"notes": ["Band gap (LC-ωPBE): 8.89 eV, indirect, from Γ to the zone-boundary point k = (0, 0, 1). The least direct gap is 9.10 eV, at the zone-boundary point k = (0, 0, 1). r²SCAN+rVV10's own gap is 3.26 eV, and its least direct gap is 3.37 eV. Here k is in the reciprocal axes of the conventional cell."]}, "run_times": {"this_calculation": ["LC-ωPBE single point (18 atoms, 16 k-points): 1.9 min on 16 vCPUs (Intel Xeon).", "The DFT code, double-range-separated hybrid single point with band energies (18 atoms, 16 k-points, bands at 4 k-points): 3.3 min on 16 vCPUs (Intel Xeon).", "Together these used 82 vCPU-minutes."]}}